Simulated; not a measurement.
{"formula": "Rb2Mg2InBr7", "space_group": "I4/mmm", "property": "effective masses", "method": {"name": "r²SCAN+rVV10 without spin–orbit coupling or phonons, as the bare bands' conductivity masses, averaged over each edge's carriers at 300 K", "program": "The DFT code and BoltzTraP2 26.3.1", "known_error": "In our tests against HSE06 with spin–orbit coupling, r²SCAN's mean masses were 8% off for the electrons of 12 semiconductors and 13% off for the holes of nine, which were mostly too light."}, "notes": ["A carrier's mass is the harmonic mean over directions.", "The distance to the next band is the least at one k-point, among the states within 0.1 eV of the edge.", "Spin–orbit coupling on its heavy atoms can change the masses markedly.", "Values are capped at 50 mₑ. A heavier mass is only rough, and the interpolation's noise can make it far too light.", "Coordinates of k are in the reciprocal axes of the conventional cell.", "The remaining notes are on the crystal's structure and ground state.", "The gap of a halide in r²SCAN+rVV10 is typically 25 to 35% too narrow, by our tests."], "caution": "Some of these results are doubtful; see the notes after them.", "values": {"electron_mass_mₑ": 0.49, "electron_masses_by_direction_mₑ": {"in the ab plane": 0.37, "along c": 1.6}, "electron_density_of_states_mass_mₑ": 0.74, "effective_density_of_conduction_states_at_300_K_per_cm3": 1.6e+19, "conduction_bottom_at": "Γ", "distance_to_the_next_conduction_band_eV": 0.05, "hole_mass_mₑ": 2.3, "hole_masses_by_direction_mₑ": {"in the ab plane": 1.6, "along c": "over 50"}, "hole_density_of_states_mass_mₑ": 4.2, "effective_density_of_valence_states_at_300_K_per_cm3": 2.2e+20, "valence_top_at": "zone-boundary point k = (0.5, 0, 0.5)", "distance_to_the_next_valence_band_eV": 0.13}, "structure": {"cell": {"a": 5.259, "c": 27.213}, "sites": [["Rb", "4e", 0, 0, 0.1806], ["Mg", "4e", 0, 0, 0.4012], ["In", "2a", 0, 0, 0], ["Br", "2b", 0, 0, 0.5], ["Br", "4e", 0, 0, 0.305], ["Br", "8g", 0, 0.5, 0.0935]], "relaxed_in": "r²SCAN+rVV10", "starting_structure": "a calculated one from the Alexandria database"}, "ground_state": {"method": "r²SCAN+rVV10", "program": "dft", "energy_above_hull_meV_per_atom": 39, "magnetic_order": "none"}, "notes_on_the_results": {"notes": ["Holes, whose edge lies at the zone-boundary point k = (0.5, 0, 0.5): 1.55 mₑ in the ab plane and 150 along c, with a harmonic mean of 2.32. Their density-of-states mass, with all bands and valleys, is 4.23 mₑ. At the edge's own wavevector, the next band lies 0.19 eV lower. Among the states within 0.1 eV of the edge, that vertical distance falls to about 0.13 eV.", "With spin–orbit coupling the conduction bottom is at a point near k = (0, 0, 0.33), so the electrons' masses may differ from these."]}, "run_times": {"this_property": ["r²SCAN+rVV10 single point with band energies, 2 runs (12 atoms, 25 k-points): 12 s (bands at 2 k-points) and 25 s (bands at 21 k-points) on 4 vCPUs (Intel Xeon).", "r²SCAN+rVV10 single point with band energies, 5 runs (12 atoms, 25 k-points): from 12 s (bands at 121 k-points) to 16 s (bands at 320 k-points) on 16 vCPUs (Intel Xeon), summing to 70 s.", "BoltzTraP2, band interpolation and Boltzmann transport (12 atoms, 6 bands, 365 irreducible k-points): 7 s on 4 vCPUs (AMD EPYC).", "Together these used 22 vCPU-minutes."]}}